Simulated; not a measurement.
{"formula": "TiNiSb", "space_group": "F-43m", "property": "optical response and colour of a metal", "method": {"name": "r²SCAN", "program": "dft", "known_error": "In our tests on 21 metals, its reflectance near 633 nm missed the measured one by 4 percentage points in the median, but by 19 to 28 in copper, TiN and AuAl₂, and in an earlier test by 38 in VN."}, "notes": ["The spectrum is that of independent particles, without local fields or spin–orbit coupling. The free electrons' damping isn't calculated, but taken as 0.1 eV. The transitions between bands are smeared by 0.1 eV, and their lifetimes, which would smooth peaks and dips, are left out.", "A reflectance is a flat surface's at normal incidence, and the colour is that of its mirror reflection in daylight. They and ε are means over polarisations. The film is free-standing and has that mean ε, and the sunlight is AM1.5G. The sphere is far smaller than the wavelength, and a value for a range is a mean over photon energy.", "These are the figures of the magnetic order that is given, and can change much with that order. The plasma energy and colour can be far off if the moments are false. Its magnetic order, with its orbitals, has less symmetry than the structure, and so adds to any difference between polarisations. Domains, or warmth, would average that part out.", "The lowest plasmon is taken as the first energy at which ε₁ rises through zero with an ε₂ under 2, or under 5 if that zero is sharp. The strongest peak of energy loss can lie far higher. Over 8 eV ε₁ often grazes zero, so the plasmon can be many eV wide, and another zero could have counted. Its energy hasn't been tested against measurement."], "caution": "The crystal's structure or ground state is in some doubt; see the notes after the results.", "structure": {"cell": {"a": 5.917}, "sites": [["Ti", "4a", 0, 0, 0], ["Ni", "4c", 0.25, 0.25, 0.25], ["Sb", "4b", 0.5, 0.5, 0.5]], "relaxed_in": "r²SCAN", "starting_structure": "a measured one from the Crystallography Open Database"}, "values": {"unscreened_plasma_energy_of_free_electrons_eV": 2.33, "polarisation_of_plasmon_and_onset": "in the direction in which the crystal conducts best", "lowest_plasmon_eV": 15.92, "interband_onset_eV": null, "reflectance_percent": {"450 nm": 49, "550 nm": 47, "633 nm": 43, "650 nm": 42}, "permittivity_at_633_nm": {"ε1": 19, "ε2": 11}, "interband_ε2": {"0.5 eV": 38, "0.75 eV": 13, "1 eV": 5.5, "1.25 eV": 3.9, "1.5 eV": 5.8, "2 eV": 11, "3 eV": 20, "5 eV": 8.9}, "colour_CIELAB": {"L*": 74, "a*": -2, "b*": -3, "C*": 4}, "sunlight_absorbed_by_an_opaque_piece_percent": 57, "daylight_through_a_10_nm_film_percent": 24, "width_of_hyperbolic_range_eV": null, "absorption_of_a_small_sphere_in_water_um2_per_um3": {"400 to 700 nm": 7.8, "700 to 1350 nm": 4.4}, "mean_interband_ε2_from_800_to_2500_nm": 9.9}, "ground_state": {"method": "r²SCAN", "program": "dft", "energy_above_hull_meV_per_atom": 52, "magnetic_order": "antiferromagnetic"}, "notes_on_the_results": {"notes": ["The DFT code found the electrons' ground state again for the spectrum, with its own PAW datasets, at the structure that an earlier build had relaxed. The spectrum's ε₁ includes, at each photon energy, the part from the empty bands above those that are summed, and from the atoms' cores where their datasets allow that.", "The free electrons' plasma energy is 2.33 eV (2.5 at 35° from a, 2.5 at 45° from b and 1.8 at 55° from c). The plasmon is given for light polarised in the direction in which the crystal conducts best. That polarisation's ε₁ first rises through zero at 0.94 eV, but with an ε₂ of 6.4 that is too damped to count as a plasmon. The lowest zero that is sharp, or has little loss, is the plasmon at 15.92 eV.", "Up to 8 eV, the mean ε₂ of the transitions between bands has a local peak of 23 at 2.9 eV. For light polarised in the direction in which the crystal conducts best, the ε₂ of the transitions between bands is already over 1 at 0.3 eV, the lowest energy that is looked at, so no onset is given. A clear window, in which it stays under 1 just above the plasmon, is looked for only where the plasmon lies under 5 eV.", "At 633 nm, depending on the polarisation, the reflectance runs from 42 to 44%, a contrast of 2 points.", "Between 0.5 and 5 eV, a small sphere of it in water absorbs with its most prominent peak at 0.93 eV, where its cross-section for each volume is 11 μm² per μm³ and ε is −0.31 + 6.6i for the polarisation that absorbs most. By 5 eV that cross-section has risen further, to 53. The sphere's plasmon needs ε₁ near −3.5 and a small ε₂.", "From 0.3 eV, the lowest energy that is looked at, to 0.46 eV, ε₁ is negative for one polarisation and positive for another, and that is the widest of several such stretches. But to count as hyperbolic it has to be larger in size than ε₂ in both, and no such range is 0.05 eV wide. Within that stretch it comes nearest at 0.32 eV, where ε is −80 + 80i at 35° from c and 42 + 60i at 55° from c.", "The order of its spins splits polarisations that the structure makes alike, so its contrast between polarisations and any hyperbolic range may owe something to that order, and aren't given as values.", "ε₁ only grazes zero at the plasmon of 15.92 eV, so a small change in ε₁ would remove that crossing. At energies just above the plasmon it stays under 0.05, and it turns negative again at 16.34 eV. Its widest positive stretch after that is from 16.97 eV to the spectrum's end, at 24.00 eV.", "The remaining notes are on the crystal's structure and ground state.", "Learned potentials relaxed some other structures of this formula and put them higher, and DFT didn't calculate them, so one may still be lower.", "DFT often gives a metal weak moments that the real one lacks, so this one's may not be real."]}, "run_times": {"this_property": ["r²SCAN single point with independent-particle optics (6 atoms, 2,048 k-points, 53 empty bands, k·p interpolation between the k-points, spin-polarised): 57 s on 16 vCPUs (Intel Xeon)."]}}